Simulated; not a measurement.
{"formula": "Cs5KH6", "space_group": "C2/m", "property": "band gap", "method": {"name": "HSE06, without phonons or spin–orbit coupling, but for the values that name the coupling", "program": "dft", "known_error": "In our tests on 150 semiconductors to which it gave 1 to 4 eV, HSE06 missed the measured gap by 0.3 eV on average, and was up to about 1 eV too narrow in ionic ones."}, "notes": ["Coordinates of k are in the reciprocal axes of the conventional cell."], "structure": {"cell": {"a": 7.583, "b": 13.111, "c": 7.56, "beta": 109.52}, "sites": [["Cs", "2a", 0, 0, 0], ["Cs", "4g", 0, 0.331, 0], ["Cs", "4h", 0, 0.1665, 0.5], ["K", "2d", 0, 0.5, 0.5], ["H", "4i", 0.2675, 0, 0.7411], ["H", "8j", 0.2362, 0.3434, 0.739]], "relaxed_in": "r²SCAN+rVV10", "starting_structure": "a calculated one from the Alexandria database"}, "values": {"band_gap_eV": 3.28, "gap_type": "direct", "valence_top_at": "Γ", "conduction_bottom_at": "Γ", "least_direct_gap_eV": 3.28, "band_gap_with_spin_orbit_eV": 3.28}, "ground_state": {"method": "r²SCAN+rVV10", "program": "dft", "energy_above_hull_meV_per_atom": 15, "band_gap_eV": 2.62, "magnetic_order": "none"}, "notes_on_the_results": {"notes": ["The valence bands are as high at the zone-boundary point k = (0, 1, 0), to within 0.01 eV.", "Spin–orbit coupling doesn't change the gap in r²SCAN on this structure, and so is taken not to change HSE06's."]}, "run_times": {"this_property": ["HSE06 single point with band energies (12 atoms, 3×3×3 k-mesh, bands at 4 k-points): 12 s on 16 vCPUs (Intel Xeon).", "r²SCAN single point, 2 runs (12 atoms): 5 s (3×3×3 k-mesh) and 15 s (5×5×5 k-mesh) on 4 vCPUs (AMD EPYC).", "r²SCAN single point with band energies (12 atoms, 3×3×3 k-mesh, bands at 76 k-points): 5 s on 16 vCPUs (Intel Xeon).", "r²SCAN single point with band energies (12 atoms, 3×3×3 k-mesh, bands at 18 k-points): 11 s on 4 vCPUs (AMD EPYC).", "r²SCAN+SOC single point with band energies (12 atoms, 3×3×3 k-mesh, with a search for the band edges over many further k-points): 7 s on 16 vCPUs (Intel Xeon).", "Together these used 8.5 vCPU-minutes.", "Of these, the runs added for a study of the band edges with spin–orbit coupling (methods run: r²SCAN, r²SCAN+SOC) used 5.3 vCPU-minutes.", "A calculation may also rest on runs that weren't added for it."]}}